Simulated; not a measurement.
{"formula": "Cu2HgGeTeS3", "space_group": "Cm", "property": "infrared spectrum", "method": {"name": "r²SCAN, from the harmonic vibrations at Γ and the Born charges", "program": "dft", "known_error": "In our tests of r²SCAN on 200 measured infrared and Raman lines of 41 crystals, half of the frequencies were within 1.6% and nine in ten within 7%, soft ones worst, but no intensity was compared with a measurement."}, "notes": ["By symmetry, the optical modes are 12A′ + 9A″, seen in both Raman and infrared spectra.", "Only a few kinds of bond are examined in naming a mode's motion, so it may also stretch others.", "The lines are at their harmonic, transverse frequencies. Stability away from Γ wasn't calculated. Intensities are areas, averaged over directions and for a mole of the formula as it's written. A relative one has the largest as 100. Brackets give the direction of the field that is absorbed. Only the main shares of the kinetic energy are given.", "The values leave out spin–orbit coupling.", "The remaining notes are on the crystal's structure and ground state.", "r²SCAN puts Cu's and Ag's filled d levels too high, so such a compound's gap is typically 0.6 to 1.1 eV too narrow, and can close."], "caution": "Some of these results are doubtful; see the notes after them.", "values": {"infrared_active_lines": 21, "strongest_line_cm-1": null}, "structure": {"cell": {"a": 8.054, "b": 8.013, "c": 6.686, "beta": 125.65}, "sites": [["Cu", "4b", 0, 0.223, 0], ["Hg", "2a", 0.4894, 0, 0.4715], ["Ge", "2a", 0.9614, 0, 0.4617], ["Te", "2a", 0.3535, 0, 0.764], ["S", "2a", 0.8818, 0, 0.7364], ["S", "4b", 0.3461, 0.2755, 0.2049]], "relaxed_in": "r²SCAN", "starting_structure": "a calculated one from the Open Quantum Materials Database"}, "ground_state": {"method": "r²SCAN", "program": "dft", "energy_above_hull_meV_per_atom": 73, "magnetic_order": "none"}, "notes_on_the_results": {"notes": ["In r²SCAN the least direct gap is only 0.20 eV, under our limit of 0.3 eV, below which the response to a field may not be converged. So the spectrum's numbers are only as calculated, and none but the number of lines counts as a value.", "The Born charges, as means over directions and each element's atoms, are 0.93 for Cu, 2.81 for Hg, 2.84 for Ge, −1.10 for Te and −2.13 for S. A line's dipole needn't follow from the mean Born charges, since their principal values run from −1.89 to −0.35 for Te and from −3.34 to −1.03 for S.", "The highest longitudinal wave lies at 361 cm⁻¹."]}, "run_times": {"this_property": ["r²SCAN DFPT Γ-point phonons, permittivity and Born charges with their ground state (8 atoms, 245 k-points, further k-points of its own for the field's response): 4.8 min on 16 vCPUs (AMD EPYC)."]}}